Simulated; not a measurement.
{"material": "amorphous Cu₆₄P₂₃Ti₁₃", "nominal_atomic_percent": {"Cu": 64.0, "P": 23.0, "Ti": 13.0}, "how_its_cells_were_made": "The learned potential PET-MAD-S 1.6 cooled 6 melts of about 100 atoms (starting temperature 1600 to 2000 K) at 17 to 22 K/ps, with its pressure corrected to DFT's, to 45% of their starting temperature, and then to 300 K in a few ps. VASP, in r²SCAN at one k-point, without spin, then relaxed each glass's atoms and volume at 0 K. So fast a quench leaves more disorder than a real glass has, and the composition may really crystallise or unmix.", "caution": "Some of these results are doubtful; see the notes after them.", "cell": "Number 2 of 6. One cell's values scatter about the glass's.", "atoms_in_the_cell": {"Cu": 65, "P": 23, "Ti": 13}, "structure": {"method": "A learned potential's quench, relaxed in r²SCAN by VASP.", "cubic_cell_side_angstrom": 10.917, "positions_angstrom": {"Cu": [[8.3, 2.9, 6.97], [7.17, 4.74, 5.74], [1.51, 2.69, 5.82], [8.92, 0.98, 2.94], [3.99, 7.29, 6.55], [7.91, 0.79, 0.01], [5.84, 10.43, 8.23], [0.5, 9.12, 8.25], [2.05, 9.04, 6.22], [4.49, 2.66, 2.99], [10.19, 0.56, 0.83], [6.55, 2.37, 4.4], [0.11, 2.91, 0.17], [6.84, 1.84, 8.78], [6.71, 2.98, 0.2], [5.23, 4.69, 1.55], [8.73, 1.06, 5.4], [10.45, 6.68, 8.69], [10.45, 1.58, 7.2], [0.4, 10.58, 2.76], [9.43, 7.52, 3.66], [9.61, 9.85, 4.43], [9.14, 2.36, 9.45], [7.05, 10.83, 4.09], [7.3, 4.28, 8.98], [2.95, 9.61, 3.74], [7.72, 7.2, 6.0], [8.86, 5.44, 7.43], [5.31, 0.85, 10.47], [9.75, 10.54, 9.57], [8.86, 8.57, 7.9], [1.96, 7.07, 7.99], [5.03, 3.51, 9.44], [10.84, 2.06, 3.99], [5.76, 5.68, 7.66], [7.79, 6.81, 9.24], [6.35, 1.1, 2.05], [6.17, 8.11, 7.88], [4.98, 4.28, 4.81], [2.3, 1.36, 3.63], [8.78, 2.78, 1.33], [0.4, 5.6, 6.67], [7.0, 7.68, 0.56], [0.82, 8.32, 4.0], [0.22, 8.39, 1.59], [6.28, 0.97, 6.32], [9.12, 5.2, 2.64], [9.64, 8.28, 10.44], [4.03, 2.19, 5.7], [5.62, 5.91, 10.19], [3.38, 5.14, 8.75], [3.8, 0.57, 1.62], [4.5, 1.47, 8.09], [5.82, 3.28, 7.04], [7.52, 9.39, 9.7], [8.29, 0.3, 7.77], [0.77, 0.11, 5.19], [4.75, 0.49, 4.03], [7.32, 9.62, 6.23], [2.78, 4.87, 6.33], [4.95, 9.55, 5.69], [7.84, 5.23, 0.39], [10.34, 7.78, 6.08], [9.34, 5.62, 5.08], [8.76, 3.34, 4.29]], "P": [[8.98, 7.12, 1.44], [1.91, 4.54, 10.4], [3.06, 9.28, 1.53], [0.37, 1.29, 9.43], [5.58, 6.37, 5.28], [2.89, 3.88, 4.13], [1.54, 1.27, 1.4], [2.96, 3.03, 7.73], [10.68, 3.65, 2.27], [7.13, 3.89, 2.63], [7.4, 8.65, 4.1], [3.09, 0.05, 5.57], [4.21, 7.28, 8.86], [3.59, 10.64, 9.25], [10.14, 10.2, 6.69], [10.34, 3.64, 5.99], [0.93, 7.8, 10.06], [1.88, 6.92, 5.54], [5.03, 6.91, 1.52], [9.46, 4.72, 9.61], [1.56, 6.46, 2.26], [6.54, 10.05, 0.71], [4.46, 2.73, 0.7]], "Ti": [[2.64, 2.11, 10.18], [1.93, 0.55, 7.69], [4.67, 8.92, 10.65], [6.86, 6.44, 3.16], [5.4, 9.14, 2.6], [10.88, 5.7, 0.48], [0.6, 3.71, 8.5], [0.74, 5.03, 4.04], [3.51, 6.45, 3.76], [2.86, 6.71, 0.21], [2.24, 3.65, 1.74], [8.56, 9.54, 1.98], [1.61, 10.2, 10.69]]}}, "density": {"method": "The volume that VASP's r²SCAN gave after the learned potential's quench.", "known_error": "Against 31 measured amorphous metals it was 3% high on average, and its root-mean-square error in a change was 9%.", "g_per_cm3": 6.98}, "resistivity": {"method": "Calculated by the Kubo–Greenwood formula, in r²SCAN without spin, by our plane-wave PAW DFT code, at 500 eV on a shifted 3×3×3 mesh. The formula's delta function is broadened to a half-width of 0.1 eV at 1/e of its height. The conductivity is averaged over the axes. The structure is VASP's relaxed one, with no thermal motion, so the temperature enters only by the Fermi function. Spin–orbit coupling, localisation beyond the cell, and a real sample's impurities, voids and surfaces are left out.", "known_error": "It narrowly missed our bar on 93 measured amorphous metals with under 40% of Mn, Fe and Co. It was about 10% low on average, and the root-mean-square error of the logarithm was 26% (32% among films), against 53% for one constant. By a split made afterwards, the 71 that are based on transition metals give 21% against 28%, with 83% of clearly different pairs in the right order, where our bar is 85%. All ten that measure over 300 µΩ cm came out at 0.4 to 0.7 of that. Only one of the 93 held nitrogen, and none was a boride or phosphide of an early transition metal.", "cautions": ["Some of these results are doubtful; see the notes after them."], "at_300_k_microohm_cm": 209.0, "at_other_broadenings_microohm_cm": {"0.05 eV": 269.0, "0.2 eV": 185.0, "0.4 eV": 181.0}, "notes_on_the_results": {"cautions": ["Halving or doubling the broadening changes it by over a fifth, so it isn't converged.", "The ten checked alloys that were calculated at over 200 µΩ cm came out at 0.5 to 1.4 of their measured values, and mostly too low."]}}, "density_of_states": {"method": "Our sums over the same levels, in r²SCAN without spin, by our plane-wave PAW DFT code, each broadened by exp(−x²/s²) with s = 0.15 eV, and counting both spins.", "known_error": "It wasn't checked against measurements. A measured Sommerfeld coefficient is larger than the bare one, by the electrons' coupling to vibrations and spins.", "at_the_fermi_level_per_ev_and_atom": 0.36}, "notes_on_the_results": {"caution": ["Some or all of this alloy's cells have partly unmixed, into domains about as wide as a cell. So the values can depend on the cell's size, and needn't be a uniform glass's."]}, "run_times": ["r²SCAN ground state and Kubo–Greenwood sums in our DFT code (101 atoms): 240 s on 16 vCPUs (AMD EPYC)."]}